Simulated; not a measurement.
{"material": "amorphous Ge₂₃As₂₀In₆S₅₁", "nominal_atomic_percent": {"As": 20.0, "Ge": 23.0, "In": 6.0, "S": 51.0}, "how_its_cells_were_made": "A learned potential (a NEP) cooled 6 melts of about 100 atoms (starting temperature 1200 K) at 0.7 K/ps, under 0.3 GPa, and another, PET-MAD, annealed them. VASP, in r²SCAN+rVV10 without spin, then relaxed each glass's atoms and volume at 0 K. The melts were cooled under a load, which was chosen to bring six trial glasses near their measured densities. So fast a quench leaves more disorder than a real glass has, and the composition may really crystallise or unmix.", "cell": "Number 4 of 6. One cell's values scatter about the glass's.", "atoms_in_the_cell": {"As": 20, "Ge": 23, "In": 6, "S": 51}, "structure": {"method": "A learned potential's quench, last relaxed in r²SCAN+rVV10 by our DFT code.", "cubic_cell_side_angstrom": 13.611, "positions_angstrom": {"As": [[8.57, 10.46, 6.58], [10.71, 8.15, 3.08], [10.54, 11.53, 7.69], [5.46, 0.48, 10.35], [4.64, 2.8, 10.91], [6.63, 9.93, 0.2], [8.3, 8.61, 2.97], [11.55, 9.41, 8.56], [4.93, 8.2, 0.95], [3.45, 11.91, 12.64], [6.43, 11.56, 1.98], [0.64, 6.51, 1.29], [8.51, 7.56, 0.7], [9.37, 12.39, 9.75], [6.52, 6.27, 1.22], [7.23, 6.45, 3.62], [10.27, 6.14, 1.68], [5.59, 10.97, 11.84], [3.09, 13.11, 10.47], [7.37, 11.1, 8.75]], "Ge": [[6.26, 3.24, 2.59], [6.59, 7.67, 8.77], [2.78, 3.31, 9.49], [2.8, 3.5, 1.78], [12.13, 7.48, 10.49], [10.45, 9.69, 1.01], [13.08, 3.75, 9.91], [2.28, 11.61, 5.08], [3.58, 9.41, 9.39], [7.18, 1.91, 7.61], [1.24, 4.91, 12.91], [12.4, 12.07, 11.11], [9.8, 12.74, 3.96], [11.29, 2.23, 2.69], [5.77, 4.36, 9.36], [1.93, 6.36, 8.03], [8.1, 2.63, 0.76], [2.42, 5.09, 4.46], [10.62, 2.44, 7.59], [4.84, 4.19, 6.96], [13.47, 9.36, 13.24], [5.81, 0.08, 1.02], [4.4, 10.89, 3.16]], "In": [[13.02, 13.59, 5.01], [12.65, 4.24, 5.71], [11.88, 12.84, 0.95], [9.75, 6.46, 7.79], [10.11, 4.31, 11.55], [0.36, 10.49, 8.15]], "S": [[2.3, 11.61, 2.82], [1.03, 9.96, 5.83], [5.76, 1.02, 3.02], [12.54, 0.21, 12.44], [9.81, 1.42, 4.14], [7.43, 0.75, 13.26], [10.39, 11.05, 11.32], [10.42, 2.32, 0.66], [1.13, 2.93, 0.51], [13.08, 12.72, 9.12], [10.16, 4.3, 6.45], [6.22, 6.25, 10.45], [0.45, 10.61, 11.53], [0.62, 6.1, 5.16], [1.67, 8.2, 0.1], [13.21, 5.22, 8.28], [9.61, 12.2, 1.79], [2.57, 2.93, 3.95], [0.97, 2.16, 10.12], [11.11, 2.55, 9.82], [4.81, 8.56, 7.75], [4.29, 5.83, 5.49], [12.29, 4.08, 3.26], [3.11, 11.54, 8.78], [1.64, 13.53, 5.95], [4.35, 9.1, 11.42], [11.6, 11.65, 4.67], [13.06, 0.79, 2.57], [5.58, 0.43, 8.06], [8.05, 4.25, 12.75], [9.95, 6.51, 10.28], [2.91, 3.05, 7.26], [4.49, 11.38, 5.35], [4.69, 3.37, 0.74], [4.57, 8.65, 3.13], [8.0, 9.14, 9.69], [2.75, 5.46, 10.02], [6.41, 3.02, 5.84], [2.65, 5.84, 2.22], [12.63, 4.75, 11.88], [7.98, 12.19, 5.15], [12.64, 1.88, 6.76], [1.57, 8.43, 9.36], [7.42, 6.62, 7.02], [11.73, 8.06, 12.77], [7.77, 3.34, 9.18], [12.78, 10.5, 1.43], [11.37, 8.01, 6.81], [9.12, 0.85, 7.26], [9.02, 5.13, 3.3], [3.88, 0.37, 13.46]]}}, "density": {"method": "The volume that VASP's r²SCAN+rVV10 gave after the learned potential's quench.", "known_error": "It was about 4% under the measured density in 32 chalcogenide glasses and films.", "g_per_cm3": 3.62}, "thermal_conductivity": {"method": "Calculated by the harmonic theory of Allen and Feldman, in r²SCAN+rVV10 without spin, by our plane-wave PAW DFT code. That relaxed the cell's atoms again at its volume, to 0.003 eV/Å, and found its force constants by perturbation theory, at 300 eV and Γ. They were interpolated to 4×4×4 wavevectors, with the long-ranged forces of the Born charges. A mode's diffusivity sums its couplings to the others by the heat flux, and we gave that sum's delta function a Gaussian's standard deviation of 0.58 meV, which is four spacings of the lower half of the modes. The modes have Bose–Einstein statistics, and the structure is frozen at every temperature. Anharmonicity, the long free paths of sound waves, any electrons' heat and a film's interfaces are left out.", "known_error": "It usually reads low, and it failed its check on changes. For about 35 chalcogenide glasses and films at room temperature, it gave a median of about 0.75 of the measured value, and 0.6 to 1.15 for eight in ten. Most bulk selenides read about 0.7, as did Ge₂Sb₂Te₅, the best-measured film, while one laboratory's films and two Te-rich glasses mostly read high. It followed the changes among bulk Ge–Ga–Se glasses, but among like tellurides it did worse than assuming none. Other temperatures are unchecked, and many such glasses soften or crystallise below 600 K.", "at_300_k_w_per_m_k": 0.195, "along_x_y_and_z_at_300_k_w_per_m_k": [0.206, 0.193, 0.187], "by_temperature_w_per_m_k": {"100 K": 0.161, "150 K": 0.178, "200 K": 0.187, "250 K": 0.192, "300 K": 0.195, "400 K": 0.199, "500 K": 0.2, "600 K": 0.201}}, "dielectric_response": {"method": "Perturbation theory in r²SCAN+rVV10 by our DFT code, on one shifted k-point, with the ions' part from the harmonic modes at Γ. One soft mode can dominate that part in a cell.", "known_error": "These weren't checked against measurements, and defect levels in a quenched cell's gap can inflate them. In 99 chalcogenide cells the electronic constant was a median 6% above that of a method in VASP, and the static one 9%.", "electronic_dielectric_constant": 7.02, "static_dielectric_constant": 11.7, "mean_born_charges_e": {"As": 0.32, "Ge": 2.54, "In": 3.14, "S": -1.64}}, "run_times": ["r²SCAN+rVV10 relaxation, perturbation theory with a field and Allen–Feldman sums in our DFT code (100 atoms): 633 s on 16 vCPUs (AMD EPYC)."]}